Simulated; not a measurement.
{"material": "amorphous Si₉₄Zn₆ oxide", "nominal_atomic_percent": {"O": 65.99, "Si": 31.97, "Zn": 2.04}, "how_its_cells_were_made": "The learned potential PET-MAD-S 1.6 cooled 6 melts of about 100 atoms (starting temperature 4400 to 4500 K) at 97 to 99 K/ps, with its pressure corrected to DFT's, to 45% of their starting temperature, and then to 300 K in a few ps. VASP, in r²SCAN+rVV10 without spin, then relaxed each glass's atoms and volume at 0 K. Springs kept the hot anions from pairing. So fast a quench leaves more disorder than a real glass has, and the composition may really crystallise or unmix.", "cell": "Number 5 of 6. One cell's values scatter about the glass's.", "atoms_in_the_cell": {"O": 66, "Si": 32, "Zn": 2}, "structure": {"method": "A learned potential's quench, last relaxed in r²SCAN+rVV10 by our DFT code.", "cubic_cell_side_angstrom": 11.475, "positions_angstrom": {"O": [[1.34, 9.62, 3.0], [7.99, 1.06, 6.12], [0.35, 9.28, 9.92], [7.95, 4.3, 8.96], [8.2, 8.16, 4.24], [3.76, 3.32, 3.47], [0.58, 3.62, 6.98], [11.27, 0.38, 10.45], [2.84, 10.98, 1.5], [7.46, 8.66, 9.02], [5.55, 4.53, 1.82], [0.44, 4.57, 9.32], [4.71, 0.16, 11.33], [3.82, 5.9, 3.12], [3.84, 8.66, 2.39], [10.59, 8.45, 5.43], [0.87, 0.12, 5.33], [5.75, 2.44, 5.5], [7.92, 11.16, 8.47], [5.34, 3.98, 9.48], [10.17, 9.71, 3.24], [4.95, 0.01, 6.08], [8.01, 9.87, 6.16], [10.47, 3.86, 2.51], [5.81, 4.8, 4.43], [10.29, 7.04, 3.07], [4.97, 8.46, 8.13], [7.04, 10.65, 10.79], [6.05, 10.0, 1.74], [6.33, 6.31, 8.73], [2.86, 3.97, 8.4], [10.01, 0.07, 6.87], [3.15, 1.99, 5.63], [3.5, 9.31, 6.09], [5.98, 7.16, 1.63], [7.59, 4.24, 6.32], [1.98, 6.99, 1.64], [4.12, 6.09, 0.18], [10.6, 5.43, 0.01], [1.12, 2.66, 4.1], [1.78, 5.01, 11.44], [2.24, 1.24, 11.17], [6.69, 5.43, 11.15], [2.23, 7.56, 10.61], [10.34, 1.83, 4.89], [0.05, 0.48, 2.84], [1.36, 4.91, 3.04], [9.49, 2.75, 7.36], [4.97, 8.95, 11.39], [1.97, 7.02, 4.47], [3.36, 6.82, 6.76], [2.58, 4.61, 5.43], [2.33, 8.73, 8.3], [3.66, 10.69, 3.94], [5.83, 9.31, 4.82], [4.57, 2.02, 7.82], [0.21, 2.9, 11.28], [9.43, 9.95, 10.32], [5.03, 4.44, 6.95], [11.23, 10.12, 0.88], [0.83, 6.18, 6.7], [1.15, 2.03, 8.97], [2.68, 10.22, 10.43], [9.85, 5.26, 7.27], [6.91, 7.62, 6.56], [10.98, 4.7, 4.96]], "Si": [[6.09, 4.0, 5.8], [8.68, 4.16, 7.52], [0.24, 1.15, 4.3], [4.76, 4.6, 3.22], [7.98, 10.06, 9.65], [9.55, 1.58, 6.26], [1.3, 3.54, 8.43], [6.61, 4.99, 9.59], [0.08, 4.1, 3.59], [9.85, 8.25, 4.0], [4.61, 1.57, 6.26], [7.23, 8.69, 5.39], [4.42, 3.6, 8.2], [4.52, 10.19, 5.21], [2.2, 6.17, 5.84], [1.92, 8.93, 9.85], [11.43, 10.34, 2.46], [5.72, 10.41, 0.16], [6.44, 7.78, 8.11], [2.9, 9.96, 2.72], [11.25, 4.97, 6.52], [2.68, 3.18, 4.67], [10.93, 10.31, 10.77], [2.25, 6.27, 3.05], [3.11, 11.4, 11.45], [0.29, 4.52, 10.96], [2.52, 6.41, 0.21], [5.58, 5.79, 0.8], [5.22, 8.58, 1.52], [3.55, 8.31, 7.35], [8.37, 11.18, 6.94], [0.82, 1.63, 10.5]], "Zn": [[11.35, 10.08, 5.69], [10.23, 5.71, 1.79]]}}, "density": {"method": "The volume that VASP's r²SCAN+rVV10 gave after the learned potential's quench.", "known_error": "It was 4% from the measured density (root mean square) in 45 oxide glasses and dense films.", "g_per_cm3": 2.29}, "thermal_conductivity": {"method": "Calculated by the harmonic theory of Allen and Feldman, in r²SCAN+rVV10 without spin, by our plane-wave PAW DFT code. That relaxed the cell's atoms again at its volume, to 0.003 eV/Å, and found its force constants by perturbation theory, at 500 eV and Γ. They were interpolated to 4×4×4 wavevectors, with the long-ranged forces of the Born charges. A mode's diffusivity sums its couplings to the others by the heat flux, and we gave that sum's delta function a Gaussian's standard deviation of 1.5 meV, which is four spacings of the lower half of the modes. The modes have Bose–Einstein statistics, and the structure is frozen at every temperature. Anharmonicity, the long free paths of sound waves, any electrons' heat and a film's interfaces are left out.", "known_error": "It usually reads low, and it failed its check on films. For about 55 bulk oxide glasses at room temperature, it gave a median 0.8 of the measured value, and 0.65 to 1.1 for eight in ten. About a quarter of those were measured as diffusivities, which we multiplied by our own heat capacities. For 19 oxide and nitride films the median was 0.8 too, but that range was 0.5 to 1.6, and it predicted the changes between one laboratory's films no better than assuming none. In–Zn and In–Ga–Zn oxides read 0.45 to 0.75, and no oxide of Hf or Zr could be checked. Other temperatures are nearly unchecked, and the cold values can be much lower still, as Si₃N₄'s was at 100 K.", "at_300_k_w_per_m_k": 0.834, "along_x_y_and_z_at_300_k_w_per_m_k": [0.827, 0.807, 0.868], "by_temperature_w_per_m_k": {"100 K": 0.413, "150 K": 0.575, "200 K": 0.689, "250 K": 0.772, "300 K": 0.834, "400 K": 0.92, "500 K": 0.974, "600 K": 1.01}}, "dielectric_response": {"method": "Perturbation theory in r²SCAN+rVV10 by our DFT code, on a shifted 2×2×2 mesh, with the ions' part from the harmonic modes at Γ. One soft mode can dominate that part in a cell.", "known_error": "These weren't themselves checked against measurements. In 356 oxide cells both constants were a median 2% above those of a method in VASP, whose static constant erred by about 25% against measured oxides. That one was 1.6 to 1.8 times too high for five of nine films with much La or Zr, and only 0.4 to 0.6 of the four highest measured constants, those of Nb₂O₅, SrTa₂O₆, LaLuO₃ and a bismuth borate.", "electronic_dielectric_constant": 2.16, "static_dielectric_constant": 3.97, "mean_born_charges_e": {"O": -1.57, "Si": 3.13, "Zn": 1.78}}, "run_times": ["r²SCAN+rVV10 relaxation, perturbation theory with a field and Allen–Feldman sums in our DFT code (100 atoms): 509 s on 16 vCPUs (AMD EPYC)."]}